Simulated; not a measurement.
{"formula": "Ca2La2Rh", "space_group": "P4/mmm", "property": "electric field gradients and quadrupole couplings", "method": {"name": "r²SCAN", "program": "dft", "known_error": "In our tests on 74 crystals, 83 quadrupole couplings of various elements lay typically 10% from the measured ones, and within 25% four times in five, though small ones can be far off."}, "notes": ["The gradients are for atoms at rest. Vzz is the tensor's principal value of largest size. A coupling is the size of eQVzz/h, for the isotope's tabulated quadrupole moment Q (Stone, IAEA, INDC(NDS)-0833, 2021). A site's number counts its element's sites in the structure's order."], "caution": "Some of these results are doubtful; see the notes after them.", "values": {"sites": {"Ca1": {"Vzz_1e21_V_per_m2": -5.61, "asymmetry": 0.0, "isotope": "43Ca", "quadrupole_coupling_size_MHz": 5.54, "highest_NQR_line_MHz": 1.19}, "Ca2": {"Vzz_1e21_V_per_m2": -1.2, "asymmetry": 0.0, "isotope": "43Ca", "quadrupole_coupling_size_MHz": 1.18, "highest_NQR_line_MHz": 0.253}, "La": {"Vzz_1e21_V_per_m2": 2.41, "asymmetry": 0.1, "Vzz_axis": "at right angles to c", "isotope": "139La", "quadrupole_coupling_size_MHz": 12.0, "highest_NQR_line_MHz": 2.57}, "Rh": {"Vzz_1e21_V_per_m2": -16.5, "asymmetry": 0.0}}}, "structure": {"cell": {"a": 5.569, "c": 5.934}, "sites": [["Ca", "1a", 0, 0, 0], ["Ca", "1c", 0.5, 0.5, 0], ["La", "2e", 0, 0.5, 0.5], ["Rh", "1b", 0, 0, 0.5]], "relaxed_in": "r²SCAN", "starting_structure": "a calculated one from the Alexandria database"}, "ground_state": {"method": "r²SCAN", "program": "dft", "energy_above_hull_meV_per_atom": 40, "magnetic_order": "none"}, "notes_on_the_results": {"notes": ["Among the atoms of La, Vzz lies along 2 different directions.", "At Ca1, Ca2 and Rh, a coarser mesh of k-points may change the gradient by up to a quarter, or by 0.04 × 10²¹ V/m² where it is small."]}, "run_times": {"this_property": ["r²SCAN single point with electric field gradients, 2 runs (5 atoms): 19 s (1,008 k-points) and 35 s (2,178 k-points) on 4 vCPUs (AMD EPYC)."]}}